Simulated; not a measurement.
{"formula": "Ca2Pt2Zn15", "space_group": "R-3m", "property": "plasma frequency and Fermi velocity", "method": {"name": "r²SCAN", "program": "The DFT code and BoltzTraP2 26.3.1", "known_error": "In our tests on 28 metals, its plasma frequencies missed the measured ones by 13% in the median and were mostly too high, most of all in the magnets Fe and FeSn, at 1.7 and 2.6 times the measured."}, "notes": ["BoltzTraP2 interpolated the bands from 3984 irreducible k-points. The sums over the Fermi surface are at 300 K, without spin–orbit coupling. The plasma frequency is Drude's, unscreened. All electrons are taken to have one mean free path λ, which isn't calculated. Correlations that make electrons heavier are left out."], "values": {"plasma_frequency_eV": 4.09, "rms_fermi_velocity_1e5_m_per_s": 6.38, "resistivity_times_mean_free_path_1e-16_ohm_m2": 20.2, "lowest_plasma_frequency_eV": 3.73, "highest_plasma_frequency_eV": 4.73, "resistivity_times_mean_free_path_along_best_axis_1e-16_ohm_m2": 15.9, "resistivity_times_mean_free_path_along_worst_axis_1e-16_ohm_m2": 23.4}, "structure": {"cell": {"a": 8.951, "c": 12.975}, "sites": [["Ca", "6c", 0, 0, 0.3385], ["Pt", "6c", 0, 0, 0.1105], ["Zn", "9d", 0.5, 0, 0.5], ["Zn", "18f", 0.2867, 0, 0], ["Zn", "18h", 0.1659, 0.8341, 0.486]], "relaxed_in": "r²SCAN", "starting_structure": "a calculated one from the Alexandria database"}, "ground_state": {"method": "r²SCAN", "program": "dft", "energy_above_hull_meV_per_atom": 41, "magnetic_order": "none"}, "notes_on_the_results": {"notes": ["The plasma frequency is 3.73 eV in the ab plane and 4.73 along c, with a root mean square of 4.09. On their own k-mesh, these sums have 0.25 states per eV and atom at the Fermi level.", "The resistivity times λ is 23.4 × 10⁻¹⁶ Ω m² in the ab plane and 15.9 along c, with a harmonic mean of 20.2."]}, "run_times": {"this_property": ["r²SCAN single point with band energies, 14 runs (19 atoms, 175 k-points): from 12 s (bands at 98 k-points) to 2.3 min (bands at 1,328 k-points) on 16 vCPUs, summing to 15 min.", "BoltzTraP2, band interpolation and Boltzmann transport, 5 runs (19 atoms): from 4 s (6 bands, 44 irreducible k-points) to 17 s (9 bands, 1,572 irreducible k-points) on 4 vCPUs (Intel Xeon), summing to 37 s.", "BoltzTraP2, band interpolation and Boltzmann transport (19 atoms, 9 bands, 3,984 irreducible k-points): 2.0 min on 32 vCPUs (AMD EPYC).", "Together these used 5.1 vCPU-hours."]}}